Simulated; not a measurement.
{"formula": "CaRhIrP2", "space_group": "P3_221", "property": "refractive index and optical absorption", "method": {"name": "r²SCAN by independent particles, moved to HSE06's gap, without excitons, local fields, phonons or spin–orbit coupling", "program": "dft", "known_error": "In our tests on 54 crystals with direct gaps over 1.2 eV, it missed the refractive index measured below the gap by 3% on average, while Abbe numbers were about a quarter too high, and absorption near the edge was often only half the measured."}, "notes": ["If p, d or f levels of Ir form a band edge, spin–orbit coupling mixes them, which can brighten a weak or forbidden transition, though not one that parity forbids.", "The onsets share the error of HSE06's gap. In our tests on 13 compounds of Ru, Rh or Os without moments, to which it gave under 2.3 eV, HSE06's gap was always wider than the measured one, by 0.35 eV on average.", "Coordinates of k are in the reciprocal axes of the conventional cell."], "caution": "Some of these results are doubtful; see the notes after them.", "values": {"refractive_index_at_long_wavelengths": 5.36, "electronic_permittivity": 28.8, "refractive_index_at_589_nm": 3.92, "refractive_index_at_589_nm_by_polarisation": {"across c": 4.33, "along c": 3.14}, "birefringence_at_long_wavelengths": 0.53, "birefringence_at_589_nm": 1.186, "abbe_number": null, "onset_of_direct_absorption_at_1_per_μm_eV": 0.7, "onset_above_band_gap_eV": 0.05, "onset_of_direct_absorption_at_10_per_μm_eV": 0.86, "direct_absorption_at_589_nm_per_μm": 61, "efficiency_of_an_ideal_solar_cell_0.5_μm_thick_by_direct_absorption_percent": 21.3}, "structure": {"cell": {"a": 6.625, "c": 6.993}, "sites": [["Ca", "3a", 0.3963, 0, "2/3"], ["Rh", "3a", 0.8661, 0, "2/3"], ["Ir", "3b", 0.4814, 0, "1/6"], ["P", "6c", 0.1146, 0.7758, 0.0419]], "relaxed_in": "r²SCAN", "starting_structure": "a calculated one, made by putting other elements into a structure from the Materials Project or the Crystallography Open Database and relaxing it with the learned potential PET-OMat"}, "ground_state": {"method": "r²SCAN", "program": "dft", "energy_above_hull_meV_per_atom": 0, "magnetic_order": "none"}, "notes_on_the_results": {"notes": ["Every transition is moved up by 0.22 eV, which makes the least direct gap 0.68 eV, as in HSE06. The band gap in HSE06 is 0.66 eV, and without phonons nothing is absorbed between the two.", "The transition across r²SCAN's least direct gap, at a point near k = (0.22, 0, 0.11), is weak: its Kane energy 2|p|²/m is 0.09 eV, as a mean over polarisations (0.12 across c and 0.03 along c). The first transition at that point whose mean Kane energy is 1 eV or more lies 1.48 eV higher.", "The polarisations' onsets lie close together: their spread, from where one reaches 1 per μm to where all do, is 0.03 eV.", "Up to 8 eV, the mean ε₂, smoothed by 0.1 eV, has a peak of 33 at 1.2 eV.", "Light of 589 nm lies above the direct gap, so the index there is the real part of a complex one, which we haven't tested and which can change fast with the wavelength. The mean index doesn't rise from 656 nm to 486, where it is 4.45 and 3.27, so it has no Abbe number.", "Sunlight (AM1.5G) offers 61.1 mA/cm² above the band gap of 0.66 eV, of which a film 500 nm thick on a mirror, with no reflection at its front, absorbs 60.3. With only the radiative loss of a perfect absorber with that gap, a film's efficiency would be 21.3%.", "Spin–orbit coupling, which is left out, narrows the least direct gap by 0.07 eV, and may move the onsets by as much.", "The remaining notes are on the crystal's structure and ground state.", "In r²SCAN, a gap as narrow as this crystal's is often half the real one, or less."]}, "run_times": {"this_property": ["HSE06 single point with band energies (15 atoms, 4×4×4 k-mesh, bands at 5 k-points): 64 s on 16 vCPUs (AMD EPYC).", "r²SCAN single point with independent-particle optics (15 atoms, 135 k-points, 180 bands, k·p interpolation between the k-points): 1.9 min on 4 vCPUs (AMD EPYC).", "r²SCAN single point with independent-particle optics (15 atoms, 135 k-points, 1 k-point for the optics, 64 empty bands): 43 s on 4 vCPUs (AMD EPYC).", "Together these used 28 vCPU-minutes."]}}